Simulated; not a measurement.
{"formula": "CsKPb2As2", "space_group": "P3m1", "property": "refractive index and optical absorption", "method": {"name": "r²SCAN with spin–orbit coupling, by independent particles, with the shift that would give HSE06's gap without the coupling, and without excitons, local fields or phonons", "program": "dft", "known_error": "In our tests it missed 15 measured gaps of compounds of Tl, Pb or Bi by 0.4 eV on average, mostly too low, and eight refractive indices were 4% too high."}, "notes": ["Each transition is smeared by 0.1 eV, which limits how well an onset is placed.", "The remaining notes are on the crystal's structure and ground state.", "The ground state's two gaps alone don't show whether spin–orbit coupling has inverted the bands.", "Without spin–orbit coupling, the gap in r²SCAN+rVV10 of a compound of Pb, Bi or Po can be far wider than the real one, as it is in PbTe and Bi₂Te₃.", "With spin–orbit coupling a gap in r²SCAN+rVV10 is usually too narrow, unless the bands are inverted, so it needn't be nearer the real one than the gap without."], "caution": "Some of these results are doubtful; see the notes after them.", "structure": {"cell": {"a": 4.309, "c": 12.964}, "sites": [["Cs", "1a", 0, 0, 0], ["K", "1b", "1/3", "2/3", 0.4983], ["Pb", "1c", "2/3", "1/3", 0.2906], ["Pb", "1c", "2/3", "1/3", 0.7619], ["As", "1a", 0, 0, 0.6581], ["As", "1b", "1/3", "2/3", 0.1875]], "relaxed_in": "r²SCAN+rVV10", "starting_structure": "a calculated one from the Open Quantum Materials Database"}, "values": {"refractive_index_at_long_wavelengths": 3.4, "electronic_permittivity": 11.5, "refractive_index_at_589_nm": 3.53, "refractive_index_at_589_nm_by_polarisation": {"across c": 3.82, "along c": 2.89}, "birefringence_at_long_wavelengths": 0.615, "birefringence_at_589_nm": 0.928, "abbe_number": null, "onset_of_direct_absorption_at_1_per_μm_eV": 0.54, "onset_above_band_gap_eV": 0.08, "onset_of_direct_absorption_at_10_per_μm_eV": 1.52, "direct_absorption_at_589_nm_per_μm": 23, "efficiency_of_an_ideal_solar_cell_0.5_μm_thick_by_direct_absorption_percent": 11.9}, "ground_state": {"method": "r²SCAN+rVV10", "program": "dft", "energy_above_hull_meV_per_atom": 10, "magnetic_order": "none"}, "notes_on_the_results": {"notes": ["Every transition is moved up by 0.09 eV, which without the coupling would make the least direct gap 0.88 eV, as in HSE06. The coupling narrows r²SCAN's least direct gap by 0.34 eV, to 0.45 eV, which the shift makes 0.54 eV. It narrows r²SCAN's band gap by 0.23 eV, and the same change turns the 0.70 eV in HSE06 into 0.46 eV.", "Up to 8 eV, the mean ε₂, smoothed by 0.1 eV, has a peak of 14 at 3.4 eV.", "Light of 589 nm lies above the direct gap, so the index there is the real part of a complex one, which we haven't tested and which can change fast with the wavelength. The mean index doesn't rise from 656 nm to 486, where it is 3.68 and 3.56, so it has no Abbe number.", "Sunlight (AM1.5G) offers 66.8 mA/cm² above the band gap of 0.46 eV, of which a film 500 nm thick on a mirror, with no reflection at its front, absorbs 62.5 by direct transitions. With only the radiative loss of a perfect absorber with that gap, a film's efficiency would be 11.9%.", "Without the coupling, by the same functional and shift, absorption would reach 1 per μm at 0.88 eV, which is 0.18 eV above its band gap of 0.70 eV; at 589 nm the absorption would be 22 per μm and the index 3.73; a film's efficiency would be 19.6%.", "The coupling could be strong enough here to have inverted the bands, which this crystal's symmetry wouldn't show. If it has, this isn't an ordinary insulator's spectrum."]}, "run_times": {"this_property": ["r²SCAN single point, 2 runs (6 atoms): 10 s (225 k-points) and 11 s (54 k-points) on 4 vCPUs (Intel Xeon).", "r²SCAN single point with band energies, 5 runs (6 atoms, 144 k-points): from 11 s (bands at 15 k-points) to 28 s (bands at 103 k-points) on 4 vCPUs (Intel Xeon), summing to 89 s.", "HSE06 single point with band energies (6 atoms, 144 k-points, bands at 6 k-points): 58 s on 16 vCPUs (Intel Xeon).", "r²SCAN+SOC single point with band energies (6 atoms, 144 k-points, with a search for the band edges over many further k-points): 20 s on 16 vCPUs (Intel Xeon).", "r²SCAN+SOC ground state and band symmetries (6 atoms, 72 k-points): 20 s on 16 vCPUs (Intel Xeon).", "r²SCAN+SOC single point with independent-particle optics (6 atoms, 288 k-points, 7,776-point k-mesh for the optics, 150 bands): 10 min on 16 vCPUs (Intel Xeon).", "r²SCAN single point with independent-particle optics (6 atoms, 288 k-points, 7,776-point k-mesh for the optics, 75 bands): 73 s on 16 vCPUs (Intel Xeon).", "r²SCAN single point with independent-particle optics (6 atoms, 192 k-points, 75 bands, k·p interpolation between the k-points): 42 s on 4 vCPUs (Intel Xeon).", "Together these used 3.7 vCPU-hours."]}}